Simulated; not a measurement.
{"formula": "Ti3ZnC", "space_group": "Pm-3m", "property": "surface energy and work function", "of": {"face": "(1 1 1)", "termination": "half a plane of C, with Ti3Zn at 1.20 Å beneath it as cut"}, "method": {"name": "r²SCAN on a slab", "program": "dft", "known_error": "In our r²SCAN tests, work functions were 0.2 eV too low on average and up to 0.7 (37 faces of 16 crystals), and five elements' mean surface energies within 21% of measurement; compounds' are untested."}, "notes": ["The surface stress is rough: in our test on one face of a metal, it went from 0.8 to 1.9 N/m with the mesh and the thickness.", "The cut leaves half of one plane on each side, and a face that ends in a whole plane can have very different values.", "The cut breaks 20.1 Ti–Ti (2.93 Å), 20.1 Ti–Zn (2.93 Å) and 10.1 Ti–C (2.07 Å) bonds per nm², for the two new faces together.", "The slab is bare and stoichiometric. A learned potential (PET-OMat) chose its cut and starting positions, from which r²SCAN relaxed it. A reconstruction may have been missed, and no other thickness was tried."], "values": {"surface_energy_J_per_m2": 2.72, "work_function_eV": 4.81, "tensile_surface_stress_averaged_over_directions_N_per_m": 1.6, "outer_atoms_move_out_from_slab_middle_A": {"C": -0.2}}, "structure": {"cell": {"a": 4.149}, "sites": [["Ti", "3c", 0, 0.5, 0.5], ["Zn", "1a", 0, 0, 0], ["C", "1b", 0.5, 0.5, 0.5]], "relaxed_in": "r²SCAN", "starting_structure": "a calculated one from the Alexandria database", "slab": {"atoms": 60, "thickness_A": 14.4, "surface_cell": {"a": 5.87, "b": 10.16, "gamma": 90.0}}}, "ground_state": {"method": "r²SCAN", "program": "dft", "energy_above_hull_meV_per_atom": 7, "magnetic_order": "none"}, "notes_on_the_results": {"notes": ["Another cut of this face gives 2.77 J/m², as the mean of its two sides.", "The remaining notes are on the crystal's structure and ground state.", "The crystal lies 7 meV per atom above another structure of this formula, one built by analogy with a form of Ti₃NiC, in space group Cmcm."]}, "run_times": {"this_property": ["The learned potential PET-OMat, first guess at the structure, which DFT may not use (5 atoms): 7 s on 4 vCPUs (Intel Xeon).", "The learned potential PET-OMat, screening and relaxations of candidate slabs, 3 runs (at most 112 atoms): from 30 s (1 face) to 1.8 min (7 faces) on 16 vCPUs, summing to 2.9 min.", "r²SCAN relaxation in a fixed cell, 5 runs (cell with vacuum): from 19 s (20 atoms, 81 k-points, 5 steps) to 3.2 min (60 atoms, 28 k-points, 6 steps) on 16 vCPUs, summing to 5.2 min.", "r²SCAN single point, 6 runs: from 16 s (30 atoms, 100 k-points, cell with vacuum) to 76 s (25 atoms, 140 k-points, cell with vacuum) on 16 vCPUs, summing to 4.1 min.", "r²SCAN single point, 3 runs (5 atoms): from 38 s (3,136 k-points) to 88 s (3,220 k-points) on 4 vCPUs (Intel Xeon), summing to 2.7 min.", "Together these used 3.4 vCPU-hours.", "These runs were for 5 cuts of its faces together."]}}